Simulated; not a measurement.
{"material": "amorphous Y₀.₈Sc₀.₂O₁.₀₉N₀.₂₇ on GaN", "family": "amorphous insulators on GaN and silicon carbide", "design": {"channel": "GaN", "host": "Y", "guest": "Sc", "share": 0.2, "nitrogen": 0.2}, "what": "one periodic stack of amorphous Y₀.₈Sc₀.₂O₁.₀₉N₀.₂₇ and GaN(0001), with two interfaces", "formula": "Ga120Sc9Y36H18N133O57", "method": "Quenched from the melt with the learned potential PET-MAD, and partly relaxed in r²SCAN with the channel's inner planes held. The barriers use this stack's line-up, HSE06 edges for the channel, and dielectric-dependent PBE0 edges for the vibrating glass. The channel is two mirrored halves, whose backs are capped with hydrogen and face each other across a gap.", "check_against_measurements": {"summary": "Barriers for holes were compared with 18 photoemission values from three groups, mostly of simple oxides on GaN. A change of insulator within one group's values was 0.63 eV off, against 1.03 eV for predicting no change, but among the metal oxides alone it was hardly better than predicting no change. Barriers for electrons failed the same check (1.6 eV off, no better than no change), and oxynitrides, the interface's own dipole and the other properties are unchecked.", "properties": {"barrier for holes": {"bar": "missed, with an error in a change of 0.63 eV, where 0.5 was allowed and predicting no change gives 1.03", "least_change_taken_as_resolved": "0.65 eV"}}, "failed": {"barrier for electrons": "an error in a change of 1.63 eV, against a bar of 0.50 and 1.60 for predicting no change"}}, "known_limit": "Against 12 measured cases on GaN and SiC, ten of this method's conduction edges were within about 0.8 eV, as often high as low. MgO's was about 3 eV too low, and that of an oxide of Al and Ti 1.5 eV too high. So a change in the barrier for electrons between insulators was no better than predicting none.", "caveats": ["By our own rule, a cell is partly crystallised if its cations' strongest Bragg peak is over half a perfect crystal's. Glassy ones have 0.15 to 0.4 of it, and some lie between.", "The hybrid's gaps of these glasses can miss those of real films by about 2 eV either way. Silica's is 9.9 eV against a measured 8.9 (Afanas'ev and Stesmans, 2000), and MgO's barriers on GaN are 2.3 eV for holes and 0.1 for electrons, against a measured 1.2 and 2.8 (Supardan and colleagues, 2019)."], "quench_ps": 13.8, "partly_crystallised": false, "strongest_bragg_peak_of_the_cations": 0.4, "barriers_ev": {"electrons": 1.389, "holes": -0.544}, "r2scan_gap_at_one_k_point_ev": 1.261, "largest_force_left_ev_angstrom": 0.121, "structure_from_learned_potential": {"lattice_angstrom": [[9.567, 5.524, 0.0], [-9.567, 5.524, 0.0], [0.0, 0.0, 46.981]], "sites_fractional": [["Ga", 0.9975, 0.4958, 0.6003], ["Ga", 0.1894, 0.8326, 0.5985], ["Ga", 0.0062, 0.9987, 0.6008], ["Ga", 0.1703, 0.3471, 0.6007], ["Ga", 0.3375, 0.6861, 0.5959], ["Ga", 0.3316, 0.1714, 0.5992], ["Ga", 0.5004, 0.5006, 0.5885], ["Ga", 0.6698, 0.8353, 0.5938], ["Ga", 0.488, 0.9872, 0.5944], ["Ga", 0.6664, 0.3253, 0.5982], ["Ga", 0.8361, 0.6624, 0.5998], ["Ga", 0.8337, 0.1622, 0.5934], ["N", 0.1587, 0.6566, 0.5827], ["N", 0.333, 0.0096, 0.5827], ["N", 0.1655, 0.1739, 0.5861], ["N", 0.3371, 0.5113, 0.5845], ["N", 0.5073, 0.8344, 0.5797], ["N", 0.5009, 0.3329, 0.5838], ["N", 0.6722, 0.6661, 0.5834], ["N", 0.842, 0.9955, 0.5827], ["N", 0.6604, 0.1577, 0.5827], ["N", 0.832, 0.4958, 0.5851], ["N", 0.0103, 0.8311, 0.5875], ["N", 0.0026, 0.3359, 0.5839], ["Ga", 0.1642, 0.6649, 0.5417], ["Ga", 0.3325, 0.0012, 0.5415], ["Ga", 0.1657, 0.1675, 0.5435], ["Ga", 0.3308, 0.501, 0.5414], ["Ga", 0.5007, 0.8335, 0.5397], ["Ga", 0.5, 0.3302, 0.5413], ["Ga", 0.6697, 0.6684, 0.5408], ["Ga", 0.8357, 0.9997, 0.5414], ["Ga", 0.6656, 0.1655, 0.5414], ["Ga", 0.8341, 0.4996, 0.543], ["Ga", 0.0021, 0.8337, 0.5437], ["Ga", 0.0016, 0.3354, 0.5424], ["N", 0.0, 0.5, 0.5283], ["N", 0.1667, 0.8333, 0.5283], ["N", 0.0, 0.0, 0.5283], ["N", 0.1667, 0.3333, 0.5283], ["N", 0.3333, 0.6667, 0.5283], ["N", 0.3333, 0.1667, 0.5283], ["N", 0.5, 0.5, 0.5283], ["N", 0.6667, 0.8333, 0.5283], ["N", 0.5, 0.0, 0.5283], ["N", 0.6667, 0.3333, 0.5283], ["N", 0.8333, 0.6667, 0.5283], ["N", 0.8333, 0.1667, 0.5283], ["Ga", 0.0, 0.5, 0.4866], ["Ga", 0.1667, 0.8333, 0.4866], ["Ga", 0.0, 0.0, 0.4866], ["Ga", 0.1667, 0.3333, 0.4866], ["Ga", 0.3333, 0.6667, 0.4866], ["Ga", 0.3333, 0.1667, 0.4866], ["Ga", 0.5, 0.5, 0.4866], ["Ga", 0.6667, 0.8333, 0.4866], ["Ga", 0.5, 0.0, 0.4866], ["Ga", 0.6667, 0.3333, 0.4866], ["Ga", 0.8333, 0.6667, 0.4866], ["Ga", 0.8333, 0.1667, 0.4866], ["N", 0.1667, 0.6667, 0.473], ["N", 0.3333, 1.0, 0.473], ["N", 0.1667, 0.1667, 0.473], ["N", 0.3333, 0.5, 0.473], ["N", 0.5, 0.8333, 0.473], ["N", 0.5, 0.3333, 0.473], ["N", 0.6667, 0.6667, 0.473], ["N", 0.8333, 1.0, 0.473], ["N", 0.6667, 0.1667, 0.473], ["N", 0.8333, 0.5, 0.473], ["N", 0.0, 0.8333, 0.473], ["N", 1.0, 0.3333, 0.473], ["Ga", 0.1667, 0.6667, 0.4314], ["Ga", 0.3333, 1.0, 0.4314], ["Ga", 0.1667, 0.1667, 0.4314], ["Ga", 0.3333, 0.5, 0.4314], ["Ga", 0.5, 0.8333, 0.4314], ["Ga", 0.5, 0.3333, 0.4314], ["Ga", 0.6667, 0.6667, 0.4314], ["Ga", 0.8333, 1.0, 0.4314], ["Ga", 0.6667, 0.1667, 0.4314], ["Ga", 0.8333, 0.5, 0.4314], ["Ga", 0.0, 0.8333, 0.4314], ["Ga", 1.0, 0.3333, 0.4314], ["N", 0.0, 0.5, 0.4177], ["N", 0.1667, 0.8333, 0.4177], ["N", 0.0, 0.0, 0.4177], ["N", 0.1667, 0.3333, 0.4177], ["N", 0.3333, 0.6667, 0.4177], ["N", 0.3333, 0.1667, 0.4177], ["N", 0.5, 0.5, 0.4177], ["N", 0.6667, 0.8333, 0.4177], ["N", 0.5, 0.0, 0.4177], ["N", 0.6667, 0.3333, 0.4177], ["N", 0.8333, 0.6667, 0.4177], ["N", 0.8333, 0.1667, 0.4177], ["Ga", 0.0, 0.5, 0.3761], ["Ga", 0.1667, 0.8333, 0.3761], ["Ga", 0.0, 0.0, 0.3761], ["Ga", 0.1667, 0.3333, 0.3761], ["Ga", 0.3333, 0.6667, 0.3761], ["Ga", 0.3333, 0.1667, 0.3761], ["Ga", 0.5, 0.5, 0.3761], ["Ga", 0.6667, 0.8333, 0.3761], ["Ga", 0.5, 0.0, 0.3761], ["Ga", 0.6667, 0.3333, 0.3761], ["Ga", 0.8333, 0.6667, 0.3761], ["Ga", 0.8333, 0.1667, 0.3761], ["N", 0.1667, 0.6667, 0.3625], ["N", 0.3333, 1.0, 0.3625], ["N", 0.1667, 0.1667, 0.3625], ["N", 0.3333, 0.5, 0.3625], ["N", 0.5, 0.8333, 0.3625], ["N", 0.5, 0.3333, 0.3625], ["N", 0.6667, 0.6667, 0.3625], ["N", 0.8333, 1.0, 0.3625], ["N", 0.6667, 0.1667, 0.3625], ["N", 0.8333, 0.5, 0.3625], ["N", 0.0, 0.8333, 0.3625], ["N", 1.0, 0.3333, 0.3625], ["H", 0.3333, 1.0, 0.3407], ["H", 0.1667, 0.1667, 0.3407], ["H", 0.3333, 0.5, 0.3407], ["H", 0.5, 0.8333, 0.3407], ["H", 0.6667, 0.6667, 0.3407], ["H", 0.6667, 0.1667, 0.3407], ["H", 0.8333, 0.5, 0.3407], ["H", 0.0, 0.8333, 0.3407], ["H", 1.0, 0.3333, 0.3407], ["Ga", 0.9988, 0.4994, 0.0075], ["Ga", 0.14, 0.8224, 0.9994], ["Ga", 0.9988, 0.016, 0.999], ["Ga", 0.1633, 0.3425, 0.9928], ["Ga", 0.3288, 0.674, 0.9987], ["Ga", 0.3318, 0.1609, 0.997], ["Ga", 0.4856, 0.4854, 0.9979], ["Ga", 0.663, 0.8169, 0.9997], ["Ga", 0.5094, 0.0059, 0.9999], ["Ga", 0.667, 0.3436, 0.0006], ["Ga", 0.8528, 0.6801, 0.9991], ["Ga", 0.8249, 0.1594, 0.0074], ["N", 0.1625, 0.6681, 0.0146], ["N", 0.3282, 0.9895, 0.0107], ["N", 0.1734, 0.1801, 0.0112], ["N", 0.3276, 0.5051, 0.0116], ["N", 0.5021, 0.8336, 0.0125], ["N", 0.494, 0.326, 0.0136], ["N", 0.6668, 0.6522, 0.0122], ["N", 0.8213, 0.9913, 0.015], ["N", 0.6665, 0.1761, 0.0155], ["N", 0.8355, 0.5056, 0.0145], ["N", 0.9982, 0.852, 0.0164], ["N", 0.9961, 0.3293, 0.0134], ["Ga", 0.1688, 0.6692, 0.0563], ["Ga", 0.3322, 0.9991, 0.0539], ["Ga", 0.1685, 0.169, 0.0535], ["Ga", 0.3323, 0.5001, 0.0537], ["Ga", 0.5008, 0.8333, 0.0548], ["Ga", 0.498, 0.3322, 0.0549], ["Ga", 0.6665, 0.6637, 0.0544], ["Ga", 0.8325, 0.9964, 0.0564], ["Ga", 0.665, 0.1678, 0.0567], ["Ga", 0.8318, 0.5009, 0.0564], ["Ga", 0.9998, 0.8357, 0.0564], ["Ga", 0.0021, 0.3326, 0.0564], ["N", 0.0, 0.5, 0.0689], ["N", 0.1667, 0.8333, 0.0689], ["N", 0.0, 0.0, 0.0689], ["N", 0.1667, 0.3333, 0.0689], ["N", 0.3333, 0.6667, 0.0689], ["N", 0.3333, 0.1667, 0.0689], ["N", 0.5, 0.5, 0.0689], ["N", 0.6667, 0.8333, 0.0689], ["N", 0.5, 0.0, 0.0689], ["N", 0.6667, 0.3333, 0.0689], ["N", 0.8333, 0.6667, 0.0689], ["N", 0.8333, 0.1667, 0.0689], ["Ga", 0.0, 0.5, 0.1106], ["Ga", 0.1667, 0.8333, 0.1106], ["Ga", 0.0, 0.0, 0.1106], ["Ga", 0.1667, 0.3333, 0.1106], ["Ga", 0.3333, 0.6667, 0.1106], ["Ga", 0.3333, 0.1667, 0.1106], ["Ga", 0.5, 0.5, 0.1106], ["Ga", 0.6667, 0.8333, 0.1106], ["Ga", 0.5, 0.0, 0.1106], ["Ga", 0.6667, 0.3333, 0.1106], ["Ga", 0.8333, 0.6667, 0.1106], ["Ga", 0.8333, 0.1667, 0.1106], ["N", 0.1667, 0.6667, 0.1242], ["N", 0.3333, 1.0, 0.1242], ["N", 0.1667, 0.1667, 0.1242], ["N", 0.3333, 0.5, 0.1242], ["N", 0.5, 0.8333, 0.1242], ["N", 0.5, 0.3333, 0.1242], ["N", 0.6667, 0.6667, 0.1242], ["N", 0.8333, 1.0, 0.1242], ["N", 0.6667, 0.1667, 0.1242], ["N", 0.8333, 0.5, 0.1242], ["N", 0.0, 0.8333, 0.1242], ["N", 1.0, 0.3333, 0.1242], ["Ga", 0.1667, 0.6667, 0.1658], ["Ga", 0.3333, 1.0, 0.1658], ["Ga", 0.1667, 0.1667, 0.1658], ["Ga", 0.3333, 0.5, 0.1658], ["Ga", 0.5, 0.8333, 0.1658], ["Ga", 0.5, 0.3333, 0.1658], ["Ga", 0.6667, 0.6667, 0.1658], ["Ga", 0.8333, 1.0, 0.1658], ["Ga", 0.6667, 0.1667, 0.1658], ["Ga", 0.8333, 0.5, 0.1658], ["Ga", 0.0, 0.8333, 0.1658], ["Ga", 1.0, 0.3333, 0.1658], ["N", 0.0, 0.5, 0.1795], ["N", 0.1667, 0.8333, 0.1795], ["N", 0.0, 0.0, 0.1795], ["N", 0.1667, 0.3333, 0.1795], ["N", 0.3333, 0.6667, 0.1795], ["N", 0.3333, 0.1667, 0.1795], ["N", 0.5, 0.5, 0.1795], ["N", 0.6667, 0.8333, 0.1795], ["N", 0.5, 0.0, 0.1795], ["N", 0.6667, 0.3333, 0.1795], ["N", 0.8333, 0.6667, 0.1795], ["N", 0.8333, 0.1667, 0.1795], ["Ga", 0.0, 0.5, 0.2211], ["Ga", 0.1667, 0.8333, 0.2211], ["Ga", 0.0, 0.0, 0.2211], ["Ga", 0.1667, 0.3333, 0.2211], ["Ga", 0.3333, 0.6667, 0.2211], ["Ga", 0.3333, 0.1667, 0.2211], ["Ga", 0.5, 0.5, 0.2211], ["Ga", 0.6667, 0.8333, 0.2211], ["Ga", 0.5, 0.0, 0.2211], ["Ga", 0.6667, 0.3333, 0.2211], ["Ga", 0.8333, 0.6667, 0.2211], ["Ga", 0.8333, 0.1667, 0.2211], ["N", 0.1667, 0.6667, 0.2347], ["N", 0.3333, 1.0, 0.2347], ["N", 0.1667, 0.1667, 0.2347], ["N", 0.3333, 0.5, 0.2347], ["N", 0.5, 0.8333, 0.2347], ["N", 0.5, 0.3333, 0.2347], ["N", 0.6667, 0.6667, 0.2347], ["N", 0.8333, 1.0, 0.2347], ["N", 0.6667, 0.1667, 0.2347], ["N", 0.8333, 0.5, 0.2347], ["N", 0.0, 0.8333, 0.2347], ["N", 1.0, 0.3333, 0.2347], ["H", 0.3333, 1.0, 0.2565], ["H", 0.1667, 0.1667, 0.2565], ["H", 0.3333, 0.5, 0.2565], ["H", 0.5, 0.8333, 0.2565], ["H", 0.6667, 0.6667, 0.2565], ["H", 0.6667, 0.1667, 0.2565], ["H", 0.8333, 0.5, 0.2565], ["H", 0.0, 0.8333, 0.2565], ["H", 1.0, 0.3333, 0.2565], ["O", 0.8347, 0.1495, 0.6311], ["N", 0.5349, 0.4623, 0.6914], ["O", 0.3491, 0.1732, 0.7883], ["O", 0.3303, 0.1905, 0.638], ["O", 0.498, 0.7225, 0.799], ["N", 0.3325, 0.7571, 0.8462], ["Y", 0.3751, 0.4948, 0.721], ["Y", 0.5474, 0.1856, 0.9358], ["N", 0.6533, 0.0161, 0.6782], ["Y", 0.967, 0.7779, 0.6705], ["O", 0.5693, 0.6973, 0.7387], ["N", 0.9767, 0.0667, 0.962], ["Y", 0.8917, 0.1893, 0.937], ["O", 0.9635, 0.1741, 0.6792], ["N", 0.9946, 0.7336, 0.9664], ["N", 0.2235, 0.2508, 0.7103], ["O", 0.2976, 0.457, 0.8309], ["Y", 0.5594, 0.5603, 0.9293], ["O", 0.2932, 0.0631, 0.8468], ["Y", 0.4052, 0.9808, 0.873], ["Y", 0.2646, 0.9499, 0.7966], ["O", 0.8383, 0.3464, 0.7909], ["O", 0.9247, 0.8978, 0.8633], ["Sc", 0.1189, 0.6483, 0.874], ["Y", 0.4356, 0.2957, 0.8597], ["Y", 0.7595, 0.6614, 0.8676], ["O", 0.9219, 0.5684, 0.8578], ["Y", 0.2413, 0.2988, 0.7946], ["O", 0.6454, 0.8307, 0.6328], ["N", 0.7812, 0.6473, 0.916], ["Sc", 0.5599, 0.911, 0.8289], ["O", 0.4234, 0.4205, 0.9608], ["O", 0.8933, 0.311, 0.7217], ["Y", 0.9579, 0.7919, 0.7527], ["O", 0.7433, 0.9613, 0.9186], ["O", 0.2409, 0.2217, 0.8864], ["O", 0.6597, 0.2945, 0.6361], ["O", 0.4156, 0.0864, 0.7018], ["O", 0.0044, 0.9904, 0.6416], ["Y", 0.1955, 0.5923, 0.6684], ["Y", 0.4233, 0.6264, 0.8687], ["Sc", 0.9131, 0.2184, 0.8062], ["O", 0.7739, 0.8224, 0.6834], ["Y", 0.8735, 0.8649, 0.9372], ["O", 0.0897, 0.6245, 0.9186], ["Y", 0.1883, 0.8502, 0.933], ["O", 0.4328, 0.6533, 0.9155], ["Sc", 0.2929, 0.6344, 0.8108], ["O", 0.1603, 0.7665, 0.6776], ["O", 0.6805, 0.3791, 0.9619], ["O", 0.1729, 0.8448, 0.8846], ["O", 0.7003, 0.3224, 0.6917], ["O", 0.7688, 0.02, 0.7342], ["Y", 0.5924, 0.2314, 0.7928], ["Y", 0.792, 0.0079, 0.8743], ["O", 0.1221, 0.6158, 0.7911], ["O", 0.8064, 0.654, 0.6388], ["Y", 0.6487, 0.1385, 0.7194], ["Y", 0.7414, 0.2913, 0.8681], ["O", 0.0287, 0.8165, 0.8001], ["Y", 0.8967, 0.9035, 0.8149], ["O", 0.9847, 0.174, 0.8992], ["Y", 0.5325, 0.8584, 0.9386], ["O", 0.7547, 0.6607, 0.8204], ["N", 0.0657, 0.2972, 0.7708], ["O", 0.4489, 0.7005, 0.6773], ["O", 0.7943, 0.5705, 0.7661], ["Sc", 0.5072, 0.8726, 0.6531], ["O", 0.6378, 0.7935, 0.8585], ["Y", 0.8381, 0.2941, 0.6627], ["O", 0.3325, 0.1259, 0.9572], ["Y", 0.991, 0.1818, 0.7264], ["O", 0.093, 0.9757, 0.9188], ["N", 0.1969, 0.9362, 0.7478], ["O", 0.0011, 0.4924, 0.6406], ["Y", 0.6197, 0.9028, 0.7693], ["N", 0.498, 0.9983, 0.7952], ["O", 0.4131, 0.9535, 0.9195], ["Sc", 0.8233, 0.0021, 0.6578], ["O", 0.628, 0.3463, 0.8343], ["O", 0.2047, 0.4001, 0.6392], ["O", 0.4962, 0.9051, 0.7314], ["O", 0.7658, 0.0112, 0.8091], ["O", 0.6513, 0.7646, 0.9608], ["Y", 0.5034, 0.2587, 0.6691], ["N", 0.6276, 0.0563, 0.8608], ["Y", 0.8977, 0.572, 0.8096], ["Y", 0.3445, 0.174, 0.7378], ["O", 0.5825, 0.268, 0.7468], ["O", 0.917, 0.2793, 0.8471], ["O", 0.605, 0.0545, 0.964], ["Y", 0.7061, 0.4751, 0.7214], ["O", 0.8055, 0.8388, 0.772], ["Y", 0.2932, 0.8639, 0.7163], ["O", 0.5308, 0.5061, 0.8803], ["O", 0.7894, 0.3057, 0.9161], ["O", 0.418, 0.4302, 0.7633], ["O", 0.5191, 0.2171, 0.8904], ["N", 0.1269, 0.3674, 0.9531], ["Y", 0.6158, 0.6386, 0.6609], ["O", 0.1922, 0.51, 0.8851], ["N", 0.3427, 0.8301, 0.6239], ["O", 0.3141, 0.7165, 0.9606], ["O", 0.8994, 0.6774, 0.711], ["Sc", 0.2212, 0.5507, 0.9306], ["Y", 0.1122, 0.3058, 0.864], ["Y", 0.1898, 0.1962, 0.9357], ["O", 0.1998, 0.5572, 0.715], ["Y", 0.6175, 0.6176, 0.7805], ["O", 0.0606, 0.1532, 0.8242], ["Y", 0.1681, 0.2148, 0.6637], ["Sc", 0.6321, 0.8531, 0.7089], ["Y", 0.0254, 0.459, 0.7544], ["Y", 0.869, 0.5309, 0.9358], ["Sc", 0.1269, 0.0018, 0.8757]]}, "structure_after_r2scan": {"lattice_angstrom": [[9.567, 5.524, 0.0], [-9.567, 5.524, 0.0], [0.0, 0.0, 46.981]], "sites_fractional": [["Ga", 0.9975, 0.4945, 0.6007], ["Ga", 0.1908, 0.8333, 0.5988], ["Ga", 0.0055, 0.9975, 0.6009], ["Ga", 0.1699, 0.3453, 0.6008], ["Ga", 0.3382, 0.6871, 0.5963], ["Ga", 0.3316, 0.1704, 0.5993], ["Ga", 0.5004, 0.5005, 0.5888], ["Ga", 0.6696, 0.8341, 0.5944], ["Ga", 0.4882, 0.9872, 0.5952], ["Ga", 0.6656, 0.3243, 0.5985], ["Ga", 0.8365, 0.6616, 0.6], ["Ga", 0.8326, 0.1602, 0.5937], ["N", 0.1592, 0.6568, 0.5829], ["N", 0.3336, 0.0094, 0.5825], ["N", 0.1655, 0.1729, 0.5859], ["N", 0.3365, 0.5106, 0.5846], ["N", 0.5084, 0.8347, 0.5798], ["N", 0.5008, 0.3328, 0.5839], ["N", 0.6727, 0.6657, 0.5835], ["N", 0.8414, 0.994, 0.5828], ["N", 0.6606, 0.1574, 0.5828], ["N", 0.8321, 0.4948, 0.5852], ["N", 0.0102, 0.8305, 0.5874], ["N", 0.0018, 0.334, 0.5841], ["Ga", 0.1641, 0.6649, 0.542], ["Ga", 0.3328, 0.0012, 0.5417], ["Ga", 0.1655, 0.1673, 0.5437], ["Ga", 0.3307, 0.5011, 0.5418], ["Ga", 0.5009, 0.8338, 0.54], ["Ga", 0.5, 0.3302, 0.5416], ["Ga", 0.6699, 0.6685, 0.5412], ["Ga", 0.8355, 0.9995, 0.5417], ["Ga", 0.6652, 0.1651, 0.5418], ["Ga", 0.8341, 0.4995, 0.5433], ["Ga", 0.0023, 0.8336, 0.544], ["Ga", 0.0014, 0.3352, 0.5427], ["N", 0.0, 0.5, 0.5283], ["N", 0.1667, 0.8333, 0.5283], ["N", 0.0, 0.0, 0.5283], ["N", 0.1667, 0.3333, 0.5283], ["N", 0.3333, 0.6667, 0.5283], ["N", 0.3333, 0.1667, 0.5283], ["N", 0.5, 0.5, 0.5283], ["N", 0.6667, 0.8333, 0.5283], ["N", 0.5, 0.0, 0.5283], ["N", 0.6667, 0.3333, 0.5283], ["N", 0.8333, 0.6667, 0.5283], ["N", 0.8333, 0.1667, 0.5283], ["Ga", 0.0, 0.5, 0.4866], ["Ga", 0.1667, 0.8333, 0.4866], ["Ga", 0.0, 0.0, 0.4866], ["Ga", 0.1667, 0.3333, 0.4866], ["Ga", 0.3333, 0.6667, 0.4866], ["Ga", 0.3333, 0.1667, 0.4866], ["Ga", 0.5, 0.5, 0.4866], ["Ga", 0.6667, 0.8333, 0.4866], ["Ga", 0.5, 0.0, 0.4866], ["Ga", 0.6667, 0.3333, 0.4866], ["Ga", 0.8333, 0.6667, 0.4866], ["Ga", 0.8333, 0.1667, 0.4866], ["N", 0.1667, 0.6667, 0.473], ["N", 0.3333, 1.0, 0.473], ["N", 0.1667, 0.1667, 0.473], ["N", 0.3333, 0.5, 0.473], ["N", 0.5, 0.8333, 0.473], ["N", 0.5, 0.3333, 0.473], ["N", 0.6667, 0.6667, 0.473], ["N", 0.8333, 1.0, 0.473], ["N", 0.6667, 0.1667, 0.473], ["N", 0.8333, 0.5, 0.473], ["N", 0.0, 0.8333, 0.473], ["N", 1.0, 0.3333, 0.473], ["Ga", 0.1667, 0.6667, 0.4314], ["Ga", 0.3333, 1.0, 0.4314], ["Ga", 0.1667, 0.1667, 0.4314], ["Ga", 0.3333, 0.5, 0.4314], ["Ga", 0.5, 0.8333, 0.4314], ["Ga", 0.5, 0.3333, 0.4314], ["Ga", 0.6667, 0.6667, 0.4314], ["Ga", 0.8333, 1.0, 0.4314], ["Ga", 0.6667, 0.1667, 0.4314], ["Ga", 0.8333, 0.5, 0.4314], ["Ga", 0.0, 0.8333, 0.4314], ["Ga", 1.0, 0.3333, 0.4314], ["N", 0.0, 0.5, 0.4177], ["N", 0.1667, 0.8333, 0.4177], ["N", 0.0, 0.0, 0.4177], ["N", 0.1667, 0.3333, 0.4177], ["N", 0.3333, 0.6667, 0.4177], ["N", 0.3333, 0.1667, 0.4177], ["N", 0.5, 0.5, 0.4177], ["N", 0.6667, 0.8333, 0.4177], ["N", 0.5, 0.0, 0.4177], ["N", 0.6667, 0.3333, 0.4177], ["N", 0.8333, 0.6667, 0.4177], ["N", 0.8333, 0.1667, 0.4177], ["Ga", 0.0, 0.5, 0.3761], ["Ga", 0.1667, 0.8333, 0.3761], ["Ga", 0.0, 0.0, 0.3761], ["Ga", 0.1667, 0.3333, 0.3761], ["Ga", 0.3333, 0.6667, 0.3761], ["Ga", 0.3333, 0.1667, 0.3761], ["Ga", 0.5, 0.5, 0.3761], ["Ga", 0.6667, 0.8333, 0.3761], ["Ga", 0.5, 0.0, 0.3761], ["Ga", 0.6667, 0.3333, 0.3761], ["Ga", 0.8333, 0.6667, 0.3761], ["Ga", 0.8333, 0.1667, 0.3761], ["N", 0.1667, 0.6667, 0.3625], ["N", 0.3333, 1.0, 0.3625], ["N", 0.1667, 0.1667, 0.3625], ["N", 0.3333, 0.5, 0.3625], ["N", 0.5, 0.8333, 0.3625], ["N", 0.5, 0.3333, 0.3625], ["N", 0.6667, 0.6667, 0.3625], ["N", 0.8333, 1.0, 0.3625], ["N", 0.6667, 0.1667, 0.3625], ["N", 0.8333, 0.5, 0.3625], ["N", 0.0, 0.8333, 0.3625], ["N", 1.0, 0.3333, 0.3625], ["H", 0.3333, 1.0, 0.3407], ["H", 0.1667, 0.1667, 0.3407], ["H", 0.3333, 0.5, 0.3407], ["H", 0.5, 0.8333, 0.3407], ["H", 0.6667, 0.6667, 0.3407], ["H", 0.6667, 0.1667, 0.3407], ["H", 0.8333, 0.5, 0.3407], ["H", 0.0, 0.8333, 0.3407], ["H", 1.0, 0.3333, 0.3407], ["Ga", 0.9995, 0.5178, 0.0005], ["Ga", 0.1466, 0.8174, 0.0014], ["Ga", 0.997, 0.0143, 0.9982], ["Ga", 0.1614, 0.3433, 0.993], ["Ga", 0.3301, 0.672, 0.9992], ["Ga", 0.3316, 0.1613, 0.9973], ["Ga", 0.487, 0.4858, 0.9982], ["Ga", 0.6665, 0.8198, 0.999], ["Ga", 0.5101, 0.0044, 0.0002], ["Ga", 0.6667, 0.3409, 0.0011], ["Ga", 0.8507, 0.6706, 0.0001], ["Ga", 0.8283, 0.1638, 0.0067], ["N", 0.1685, 0.667, 0.0162], ["N", 0.3299, 0.9905, 0.0111], ["N", 0.171, 0.1783, 0.0111], ["N", 0.3287, 0.5034, 0.0119], ["N", 0.5041, 0.8328, 0.0124], ["N", 0.4939, 0.3254, 0.0138], ["N", 0.6672, 0.6539, 0.012], ["N", 0.8231, 0.994, 0.0149], ["N", 0.6663, 0.1736, 0.0155], ["N", 0.8309, 0.5001, 0.0161], ["N", 0.9989, 0.8491, 0.0149], ["N", 0.9957, 0.3399, 0.0116], ["Ga", 0.1677, 0.6667, 0.0565], ["Ga", 0.3325, 0.999, 0.054], ["Ga", 0.1682, 0.1693, 0.0533], ["Ga", 0.3321, 0.5, 0.0537], ["Ga", 0.5007, 0.8328, 0.0545], ["Ga", 0.4985, 0.3323, 0.0549], ["Ga", 0.6667, 0.6638, 0.0542], ["Ga", 0.8322, 0.997, 0.056], ["Ga", 0.6655, 0.168, 0.0565], ["Ga", 0.8329, 0.4998, 0.0564], ["Ga", 0.9995, 0.8358, 0.0557], ["Ga", 0.0023, 0.3362, 0.0548], ["N", 0.0, 0.5, 0.0689], ["N", 0.1667, 0.8333, 0.0689], ["N", 0.0, 0.0, 0.0689], ["N", 0.1667, 0.3333, 0.0689], ["N", 0.3333, 0.6667, 0.0689], ["N", 0.3333, 0.1667, 0.0689], ["N", 0.5, 0.5, 0.0689], ["N", 0.6667, 0.8333, 0.0689], ["N", 0.5, 0.0, 0.0689], ["N", 0.6667, 0.3333, 0.0689], ["N", 0.8333, 0.6667, 0.0689], ["N", 0.8333, 0.1667, 0.0689], ["Ga", 0.0, 0.5, 0.1106], ["Ga", 0.1667, 0.8333, 0.1106], ["Ga", 0.0, 0.0, 0.1106], ["Ga", 0.1667, 0.3333, 0.1106], ["Ga", 0.3333, 0.6667, 0.1106], ["Ga", 0.3333, 0.1667, 0.1106], ["Ga", 0.5, 0.5, 0.1106], ["Ga", 0.6667, 0.8333, 0.1106], ["Ga", 0.5, 0.0, 0.1106], ["Ga", 0.6667, 0.3333, 0.1106], ["Ga", 0.8333, 0.6667, 0.1106], ["Ga", 0.8333, 0.1667, 0.1106], ["N", 0.1667, 0.6667, 0.1242], ["N", 0.3333, 1.0, 0.1242], ["N", 0.1667, 0.1667, 0.1242], ["N", 0.3333, 0.5, 0.1242], ["N", 0.5, 0.8333, 0.1242], ["N", 0.5, 0.3333, 0.1242], ["N", 0.6667, 0.6667, 0.1242], ["N", 0.8333, 1.0, 0.1242], ["N", 0.6667, 0.1667, 0.1242], ["N", 0.8333, 0.5, 0.1242], ["N", 0.0, 0.8333, 0.1242], ["N", 1.0, 0.3333, 0.1242], ["Ga", 0.1667, 0.6667, 0.1658], ["Ga", 0.3333, 1.0, 0.1658], ["Ga", 0.1667, 0.1667, 0.1658], ["Ga", 0.3333, 0.5, 0.1658], ["Ga", 0.5, 0.8333, 0.1658], ["Ga", 0.5, 0.3333, 0.1658], ["Ga", 0.6667, 0.6667, 0.1658], ["Ga", 0.8333, 1.0, 0.1658], ["Ga", 0.6667, 0.1667, 0.1658], ["Ga", 0.8333, 0.5, 0.1658], ["Ga", 0.0, 0.8333, 0.1658], ["Ga", 1.0, 0.3333, 0.1658], ["N", 0.0, 0.5, 0.1795], ["N", 0.1667, 0.8333, 0.1795], ["N", 0.0, 0.0, 0.1795], ["N", 0.1667, 0.3333, 0.1795], ["N", 0.3333, 0.6667, 0.1795], ["N", 0.3333, 0.1667, 0.1795], ["N", 0.5, 0.5, 0.1795], ["N", 0.6667, 0.8333, 0.1795], ["N", 0.5, 0.0, 0.1795], ["N", 0.6667, 0.3333, 0.1795], ["N", 0.8333, 0.6667, 0.1795], ["N", 0.8333, 0.1667, 0.1795], ["Ga", 0.0, 0.5, 0.2211], ["Ga", 0.1667, 0.8333, 0.2211], ["Ga", 0.0, 0.0, 0.2211], ["Ga", 0.1667, 0.3333, 0.2211], ["Ga", 0.3333, 0.6667, 0.2211], ["Ga", 0.3333, 0.1667, 0.2211], ["Ga", 0.5, 0.5, 0.2211], ["Ga", 0.6667, 0.8333, 0.2211], ["Ga", 0.5, 0.0, 0.2211], ["Ga", 0.6667, 0.3333, 0.2211], ["Ga", 0.8333, 0.6667, 0.2211], ["Ga", 0.8333, 0.1667, 0.2211], ["N", 0.1667, 0.6667, 0.2347], ["N", 0.3333, 1.0, 0.2347], ["N", 0.1667, 0.1667, 0.2347], ["N", 0.3333, 0.5, 0.2347], ["N", 0.5, 0.8333, 0.2347], ["N", 0.5, 0.3333, 0.2347], ["N", 0.6667, 0.6667, 0.2347], ["N", 0.8333, 1.0, 0.2347], ["N", 0.6667, 0.1667, 0.2347], ["N", 0.8333, 0.5, 0.2347], ["N", 0.0, 0.8333, 0.2347], ["N", 1.0, 0.3333, 0.2347], ["H", 0.3333, 1.0, 0.2565], ["H", 0.1667, 0.1667, 0.2565], ["H", 0.3333, 0.5, 0.2565], ["H", 0.5, 0.8333, 0.2565], ["H", 0.6667, 0.6667, 0.2565], ["H", 0.6667, 0.1667, 0.2565], ["H", 0.8333, 0.5, 0.2565], ["H", 0.0, 0.8333, 0.2565], ["H", 1.0, 0.3333, 0.2565], ["O", 0.825, 0.1391, 0.6312], ["N", 0.5387, 0.456, 0.6921], ["O", 0.3471, 0.1618, 0.7889], ["O", 0.3288, 0.1867, 0.6379], ["O", 0.4943, 0.7098, 0.7994], ["N", 0.3279, 0.7459, 0.8464], ["Y", 0.3749, 0.4819, 0.7212], ["Y", 0.5422, 0.1788, 0.9359], ["N", 0.649, 0.0038, 0.6785], ["Y", 0.9689, 0.7697, 0.6713], ["O", 0.5665, 0.6857, 0.7391], ["N", 0.969, 0.0558, 0.9612], ["Y", 0.8903, 0.1873, 0.936], ["O", 0.9595, 0.173, 0.679], ["N", 0.0011, 0.6778, 0.972], ["N", 0.2189, 0.2362, 0.71], ["O", 0.2915, 0.4451, 0.8312], ["Y", 0.5611, 0.5591, 0.9292], ["O", 0.2878, 0.0531, 0.8473], ["Y", 0.3992, 0.9713, 0.8732], ["Y", 0.2625, 0.9387, 0.7966], ["O", 0.8365, 0.334, 0.7934], ["O", 0.9201, 0.8878, 0.8644], ["Sc", 0.1164, 0.636, 0.8737], ["Y", 0.4318, 0.2856, 0.8599], ["Y", 0.7551, 0.6517, 0.8676], ["O", 0.9181, 0.5519, 0.858], ["Y", 0.2374, 0.2862, 0.795], ["O", 0.6429, 0.8224, 0.6332], ["N", 0.7854, 0.6464, 0.9168], ["Sc", 0.5528, 0.9001, 0.8288], ["O", 0.4306, 0.4269, 0.9613], ["O", 0.8826, 0.302, 0.7238], ["Y", 0.9558, 0.7813, 0.7532], ["O", 0.7338, 0.9641, 0.9169], ["O", 0.2398, 0.2111, 0.8872], ["O", 0.6551, 0.2906, 0.6362], ["O", 0.4141, 0.078, 0.7026], ["O", 0.0021, 0.9872, 0.6412], ["Y", 0.1912, 0.5746, 0.6701], ["Y", 0.4221, 0.6171, 0.8687], ["Sc", 0.9097, 0.2037, 0.8073], ["O", 0.7761, 0.8174, 0.6839], ["Y", 0.8626, 0.8733, 0.9319], ["O", 0.087, 0.6126, 0.9181], ["Y", 0.1819, 0.8331, 0.9325], ["O", 0.4317, 0.6491, 0.9153], ["Sc", 0.2899, 0.6212, 0.8112], ["O", 0.16, 0.7522, 0.6784], ["O", 0.6822, 0.3697, 0.9622], ["O", 0.1669, 0.8319, 0.8846], ["O", 0.6946, 0.3085, 0.6916], ["O", 0.7671, 0.0095, 0.7343], ["Y", 0.5888, 0.2206, 0.7933], ["Y", 0.7896, 0.0074, 0.8716], ["O", 0.1176, 0.6003, 0.7923], ["O", 0.8086, 0.6524, 0.6389], ["Y", 0.6444, 0.1273, 0.7199], ["Y", 0.7359, 0.2831, 0.8674], ["O", 0.0262, 0.804, 0.8003], ["Y", 0.8947, 0.8907, 0.8153], ["O", 0.9856, 0.155, 0.9002], ["Y", 0.5275, 0.8542, 0.9383], ["O", 0.7532, 0.6515, 0.8208], ["N", 0.0603, 0.2819, 0.7715], ["O", 0.4438, 0.6871, 0.6774], ["O", 0.794, 0.559, 0.7664], ["Sc", 0.5023, 0.8608, 0.6538], ["O", 0.6357, 0.785, 0.8591], ["Y", 0.8326, 0.2862, 0.6623], ["O", 0.3335, 0.1285, 0.9579], ["Y", 0.9875, 0.1768, 0.7262], ["O", 0.0915, 0.9629, 0.92], ["N", 0.1949, 0.9259, 0.7483], ["O", 0.9984, 0.4861, 0.6405], ["Y", 0.6162, 0.8913, 0.7697], ["N", 0.4963, 0.9875, 0.7947], ["O", 0.4042, 0.9459, 0.9199], ["Sc", 0.8196, 0.9952, 0.6584], ["O", 0.6228, 0.3394, 0.8344], ["O", 0.2035, 0.3947, 0.6393], ["O", 0.4934, 0.8921, 0.7315], ["O", 0.763, 0.9973, 0.8108], ["O", 0.6545, 0.7698, 0.96], ["Y", 0.4981, 0.2514, 0.6702], ["N", 0.6182, 0.0473, 0.8599], ["Y", 0.8947, 0.5616, 0.8099], ["Y", 0.3418, 0.1644, 0.7387], ["O", 0.5806, 0.2579, 0.7475], ["O", 0.907, 0.2505, 0.8499], ["O", 0.5983, 0.0487, 0.9639], ["Y", 0.7079, 0.4625, 0.7219], ["O", 0.8019, 0.8257, 0.7727], ["Y", 0.2935, 0.8584, 0.7165], ["O", 0.5292, 0.4975, 0.8808], ["O", 0.7872, 0.2987, 0.9154], ["O", 0.4136, 0.4173, 0.7635], ["O", 0.5176, 0.2086, 0.8903], ["N", 0.126, 0.3596, 0.953], ["Y", 0.6189, 0.633, 0.6619], ["O", 0.1905, 0.4975, 0.8854], ["N", 0.3453, 0.834, 0.6239], ["O", 0.3122, 0.709, 0.9607], ["O", 0.8978, 0.6679, 0.711], ["Sc", 0.2218, 0.5434, 0.9305], ["Y", 0.1115, 0.2936, 0.8648], ["Y", 0.1839, 0.1852, 0.9356], ["O", 0.1915, 0.53, 0.7155], ["Y", 0.6147, 0.6064, 0.7807], ["O", 0.0592, 0.1422, 0.825], ["Y", 0.1631, 0.2059, 0.6637], ["Sc", 0.6305, 0.8426, 0.7097], ["Y", 0.0209, 0.4453, 0.756], ["Y", 0.8657, 0.5186, 0.935], ["Sc", 0.123, 0.9909, 0.8762]]}, "definitions": "The barrier for holes is the channel's valence edge less the insulator's, and that for electrons is the insulator's conduction edge less the channel's. By our own rule, the glass's valence edge passes over one filled level for every 20 anions, which in oxides usually puts it 0.2 to 0.7 eV under the highest, and with nitrogen can put it further. Its conduction edge passes over up to as many empty levels that are spread over fewer than ten atoms.", "run_times": ["r²SCAN and HSE06 on the channel's crystal (4 atoms): 11 s on 16 vCPUs (Intel Xeon).", "melt, quench and vibrations of the glass with PET-MAD, 6 runs (104 atoms): 1,548 to 1,673 s each on 4 vCPUs (AMD EPYC).", "r²SCAN relaxation of the glass in the DFT code, 6 runs (104 atoms): 219 to 1,127 s each on 16 vCPUs (Intel Xeon).", "levels of the glass in the DFT code, once with HSE06 and twice with dielectric-dependent PBE0, 6 runs (104 atoms): 398 to 725 s each on 16 vCPUs (Intel Xeon).", "melt and quench of the insulator on the channel with PET-MAD, 10 runs (283 atoms): 1,204 to 2,532 s each on 16 vCPUs (AMD EPYC).", "r²SCAN relaxation of the stack in the DFT code, 10 runs (373 atoms): 457 to 1,214 s each on 16 vCPUs (Intel Xeon)."]}